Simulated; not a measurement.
{"formula": "HfNiPtAl", "space_group": "F-43m", "property": "Bader charges", "method": {"name": "r²SCAN, with Bader's analysis of the density", "program": "our DFT code", "known_error": "In our tests on over 100 crystals, our DFT code's and VASP's mean charges of an element differed by 0.01 e in the median, and by about 0.3 e at most, in perchlorates, where our DFT code's match a calculation with all the electrons."}, "notes": ["A Bader charge is not an oxidation state: in a salt it's usually smaller, and in an alloy it also counts how the atoms share the space.", "Our own script averages the atoms' charges, and gives any maximum of the density on a bond between two like atoms of a non-metal or metalloid to those atoms.", "Electrons between the atoms, as in an electride, count as an atom's unless the density has a maximum there.", "The values leave out spin–orbit coupling."], "structure": {"cell": {"a": 6.249}, "sites": [["Hf", "4a", 0, 0, 0], ["Ni", "4c", 0.25, 0.25, 0.25], ["Pt", "4d", 0.75, 0.75, 0.75], ["Al", "4b", 0.5, 0.5, 0.5]], "relaxed_in": "r²SCAN", "starting_structure": "a calculated one from the Open Quantum Materials Database"}, "values": {"mean_charges_e": {"Hf": 1.75, "Ni": -0.81, "Pt": -2.52, "Al": 1.59}, "mean_basin_volumes_Å3": {"Hf": 12.3, "Ni": 15.3, "Pt": 25.5, "Al": 7.8}}, "ground_state": {"method": "r²SCAN", "program": "our DFT code", "energy_above_hull_meV_per_atom": 85, "magnetic_order": "none"}, "run_times": {"this_property": ["Our DFT code, r²SCAN single point with Bader charges (4 atoms, 15×15×15 k-mesh): 20 s on 4 vCPUs (Intel Xeon)."]}}